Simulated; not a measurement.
{"material": "Ir₂Si on N-terminated diamond(001)", "family": "contacts to diamond", "design": {"semiconductor": "diamond", "face": "(001)", "contact": "Ir2Si", "termination": "N"}, "name": "Ir₂Si on N-terminated diamond(001)", "semiconductor": "diamond", "semiconductor_face": "(001)", "contact": "Ir2Si", "contact_structure": "Co₂Si type", "contact_space_group": "Pnma", "spin": "none, so any magnetic order is left out", "terminating_element": "N", "segregated_element": null, "method": "Periodic cells of alternating semiconductor and contact, each with two interfaces and its own orientation of the contact, which takes the strain. The learned potential PET-MAD chose each cell's endings and arrangement. Our DFT code then relaxed all but the semiconductor's middle in r²SCAN (PAW, 480 eV). A barrier joins r²SCAN's Fermi level to the bulk's HSE06 band edges through the electrostatic potential in that middle, with spin–orbit coupling in the valence edge. It and the interface energy are means of the cell's two interfaces. The interface energy is against the bulk semiconductor and the strained contact, whose strain energy is the learned potential's, at the chemical potentials given, which are in the middle of any range that is left free, and against the pure element for any added atoms. That with no reservoir has each cell at the potentials that favour it least, of those that the two crystals allow. A relaxation has settled once its forces are under 0.12 eV/Å and the next step promises under 0.03 eV, or once they are under 0.35 eV/Å and two steps have gained under 0.03 eV.", "check_against_measurements": {"summary": "This method failed its comparison with measurements on such contacts. Against published hole barriers of 38 contacts on bare or terminated diamond, it was 0.62 eV off (root mean square), and 0.31 eV too high on average. The difference between two contacts or terminations was 0.66 eV off, which ties with the 0.67 eV of predicting none. Compounds and interface energies are unchecked. That comparison came before terminated faces were made to keep their order, and a rerun of most of those cases was no better. The calculated gap is 5.30 eV, against a measured 5.47 (as quoted by Baumann and Nemanich, Journal of Applied Physics 83, 2072, 1998). So these values are this method's, and aren't known to be a real contact's.", "properties": {}}, "notes": ["every interface is clean and at 0 K; the search lets the outer 3 to 4 Å of each crystal mix, which for a reactive metal can take up most or all of the contact, as that may be only 11 Å thick", "the search is short and can miss the lowest arrangement, and the barriers have no image lowering or band bending", "the k-mesh is shifted to leave out the zone's centre, so states at a band's very edge aren't sampled; a negative barrier means that the Fermi level lies in the band, and its size is rough", "VASP supplied the band edges' small steps from the k-mesh to the true extrema, and the spin–orbit shift", "each face has one terminating atom for each of its outer atoms, and the search favoured arrangements that keep that layer on it under the contact"], "electron_barrier_eV": 3.16, "hole_barrier_eV": 2.14, "hse06_band_gap_eV": 5.3, "interface_energy_J_per_m2": 3.67, "interface_energy_with_no_reservoir_J_per_m2": 3.9, "values_are": "means over the cells", "cells_without_a_result": 0, "barrier_standard_error_eV": 0.13, "barrier_standard_error_is": "from the difference between a cell's two interfaces", "chemical_potentials_against_the_elements_eV": {"C": 0.0, "Ir": -0.37, "Si": -0.74}, "cells": [{"contact_face": "(010)", "contact_strains_percent": [-1.5, -4.7], "area_angstrom2": 38.0, "formula": "C108Ir26N12Si14", "electron_barrier_eV": 3.29, "hole_barrier_eV": 2.01, "interface_energy_J_per_m2": 3.78, "k_mesh": [6, 4, 1], "largest_force_eV_per_angstrom": 0.306, "relaxation_settled": true, "thickest_mixed_layer_angstrom": 0.0, "contact_atoms": 40, "contact_atoms_over_3.6_angstrom_from_the_semiconductors": 30, "structure_from_the_learned_potential": {"lattice_angstrom": [[5.035, 0.0, 0.0], [0.0, 7.553, 0.0], [2.344, -0.04, 32.547]], "species": ["Ir", "Ir", "Ir", "Ir", "Si", "Si", "Ir", "Ir", "Ir", "Ir", "Si", "Si", "N", "N", "N", "N", "N", "N", "C", "C", "C", "C", "C", "C", "C", "C", "C", "C", "C", "C", "C", "C", "C", "C", "C", "C", "C", "C", "C", "C", "C", "C", "C", "C", "C", "C", "C", "C", "C", "C", "C", "C", "C", "C", "C", "C", "C", "C", "C", "C", "C", "C", "C", "C", "C", "C", "C", "C", "C", "C", "C", "C", "C", "C", "C", "C", "C", "C", "C", "C", "C", "C", "C", "C", "C", "C", "C", "C", "C", "C", "C", "C", "C", "C", "C", "C", "C", "C", "C", "C", "C", "C", "C", "C", "C", "C", "C", "C", "C", "C", "C", "C", "C", "C", "C", "C", "C", "C", "C", "C", "C", "C", "C", "C", "C", "C", "N", "N", "N", "N", "N", "N", "Si", "Si", "Ir", "Ir", "Ir", "Ir", "Si", "Si", "Ir", "Ir", "Ir", "Ir", "Si", "Si", "Ir", "Ir", "Si", "Ir", "Si", "Ir", "Ir", "Ir", "Ir", "Ir", "Si", "Si", "Ir", "Ir"], "cartesian_positions_angstrom": [[4.98, 0.092, -12.947], [2.462, 4.969, -12.938], [0.615, 2.894, -12.889], [3.13, 2.163, -12.898], [4.822, 5.15, -12.805], [2.3, 7.462, -12.814], [3.972, 3.75, -10.868], [1.462, 1.304, -10.865], [1.055, 5.989, -10.836], [3.573, 6.618, -10.845], [1.574, 3.708, -10.561], [4.097, 1.346, -10.56], [3.799, 3.811, -8.862], [1.286, 1.226, -8.855], [1.19, 6.224, -8.848], [3.712, 6.365, -8.858], [1.293, 3.738, -8.798], [3.826, 1.306, -8.795], [1.249, 7.532, -8.056], [3.762, 5.058, -8.061], [1.266, 2.497, -8.022], [3.785, 2.547, -8.021], [1.246, 5.004, -8.016], [3.77, 0.034, -8.022], [2.511, 5.036, -7.121], [2.512, 0.001, -7.125], [5.021, 5.038, -7.125], [-0.004, 7.55, -7.12], [2.523, 2.519, -7.106], [0.004, 2.524, -7.105], [2.516, 6.294, -6.241], [-0.002, 1.261, -6.233], [5.035, 6.292, -6.239], [2.513, 1.259, -6.233], [2.52, 3.78, -6.229], [5.031, 3.782, -6.232], [3.774, 6.293, -5.341], [1.259, 6.299, -5.344], [1.257, 3.788, -5.342], [1.256, 1.26, -5.34], [3.773, 1.253, -5.339], [3.776, 3.778, -5.337], [3.775, 7.552, -4.449], [1.26, 0.0, -4.448], [1.257, 2.524, -4.451], [1.258, 5.044, -4.448], [3.776, 5.037, -4.45], [3.78, 2.516, -4.449], [2.518, 0.0, -3.561], [2.518, 2.518, -3.561], [2.518, 5.036, -3.561], [0.0, 0.0, -3.561], [0.0, 2.518, -3.561], [0.0, 5.036, -3.561], [2.518, 1.259, -2.67], [2.518, 3.777, -2.67], [2.518, 6.294, -2.67], [0.0, 1.259, -2.67], [0.0, 3.777, -2.67], [5.036, 6.294, -2.67], [3.777, 6.294, -1.78], [3.777, 1.259, -1.78], [3.777, 3.777, -1.78], [1.259, 6.294, -1.78], [1.259, 1.259, -1.78], [1.259, 3.777, -1.78], [3.777, 7.553, -0.89], [3.777, 2.518, -0.89], [3.777, 5.036, -0.89], [1.259, 7.553, -0.89], [1.259, 2.518, -0.89], [1.259, 5.036, -0.89], [0.0, 5.036, 0.0], [0.0, 0.0, 0.0], [0.0, 2.518, 0.0], [2.518, 5.036, 0.0], [2.518, 0.0, 0.0], [2.518, 2.518, 0.0], [0.0, 6.294, 0.89], [0.0, 1.259, 0.89], [0.0, 3.777, 0.89], [2.518, 6.294, 0.89], [2.518, 1.259, 0.89], [2.518, 3.777, 0.89], [1.259, 3.777, 1.78], [1.259, 6.294, 1.78], [1.259, 1.259, 1.78], [3.777, 3.777, 1.78], [3.777, 6.294, 1.78], [3.777, 1.259, 1.78], [1.259, 5.036, 2.67], [1.259, 7.553, 2.67], [1.259, 2.518, 2.67], [3.777, 5.036, 2.67], [3.777, 7.553, 2.67], [3.777, 2.518, 2.67], [2.518, 2.518, 3.561], [2.518, 5.036, 3.561], [2.518, 0.0, 3.561], [5.036, 2.518, 3.561], [5.036, 5.036, 3.561], [5.036, 0.0, 3.561], [2.519, 1.261, 4.452], [2.52, 6.292, 4.449], [5.036, 6.291, 4.452], [2.514, 3.777, 4.452], [-0.002, 3.78, 4.456], [0.006, 1.262, 4.451], [3.77, 3.777, 5.342], [3.778, 1.261, 5.342], [3.776, 6.289, 5.338], [1.258, 3.777, 5.341], [1.262, 6.295, 5.347], [1.264, 1.261, 5.343], [3.767, 5.04, 6.232], [3.782, 2.516, 6.238], [3.775, -0.004, 6.221], [1.263, 0.005, 6.226], [1.273, 2.527, 6.232], [1.266, 5.029, 6.236], [0.017, 2.552, 7.106], [5.028, 7.52, 7.109], [5.03, 5.028, 7.114], [2.52, 7.524, 7.126], [2.528, 2.55, 7.151], [2.518, 5.04, 7.168], [4.997, 6.273, 7.909], [0.017, 3.77, 7.94], [0.039, 1.275, 7.961], [2.503, 1.245, 7.97], [2.509, 6.305, 7.981], [2.549, 3.797, 8.018], [3.886, 3.685, 9.299], [1.307, 1.065, 9.362], [3.798, 1.32, 9.547], [1.102, 6.313, 9.547], [4.652, 4.901, 11.272], [0.492, 2.161, 11.353], [4.696, 7.381, 11.368], [2.091, 5.098, 11.363], [2.967, 2.855, 11.51], [2.348, 0.14, 11.593], [0.652, 6.585, 13.445], [3.183, 5.906, 13.473], [1.524, 1.362, 13.499], [4.06, 3.637, 13.472], [3.936, 1.137, 13.62], [1.364, 3.83, 13.504], [4.641, 7.396, 15.564], [0.482, 2.147, 15.58], [2.125, 5.113, 15.55], [2.991, 2.845, 15.544], [4.785, 4.947, 15.558], [2.245, 0.013, 15.553], [0.672, 6.61, 17.615], [3.191, 5.917, 17.614], [1.534, 1.341, 17.62], [4.059, 3.63, 17.617], [3.899, 1.156, 17.571], [1.398, 3.828, 17.588]]}, "structure_relaxed_in_r2scan": {"lattice_angstrom": [[5.035, 0.0, 0.0], [0.0, 7.553, 0.0], [2.33, -0.011, 32.588]], "species": ["Ir", "Ir", "Ir", "Ir", "Si", "Si", "Ir", "Ir", "Ir", "Ir", "Si", "Si", "N", "N", "N", "N", "N", "N", "C", "C", "C", "C", "C", "C", "C", "C", "C", "C", "C", "C", "C", "C", "C", "C", "C", "C", "C", "C", "C", "C", "C", "C", "C", "C", "C", "C", "C", "C", "C", "C", "C", "C", "C", "C", "C", "C", "C", "C", "C", "C", "C", "C", "C", "C", "C", "C", "C", "C", "C", "C", "C", "C", "C", "C", "C", "C", "C", "C", "C", "C", "C", "C", "C", "C", "C", "C", "C", "C", "C", "C", "C", "C", "C", "C", "C", "C", "C", "C", "C", "C", "C", "C", "C", "C", "C", "C", "C", "C", "C", "C", "C", "C", "C", "C", "C", "C", "C", "C", "C", "C", "C", "C", "C", "C", "C", "C", "N", "N", "N", "N", "N", "N", "Si", "Si", "Ir", "Ir", "Ir", "Ir", "Si", "Si", "Ir", "Ir", "Ir", "Ir", "Si", "Si", "Ir", "Ir", "Si", "Ir", "Si", "Ir", "Ir", "Ir", "Ir", "Ir", "Si", "Si", "Ir", "Ir"], "cartesian_positions_angstrom": [[5.007, 0.023, -12.942], [2.495, 5.012, -12.944], [0.668, 2.906, -12.942], [3.181, 2.124, -12.957], [4.848, 5.125, -12.877], [2.321, 7.459, -12.885], [4.038, 3.712, -10.897], [1.536, 1.322, -10.894], [1.001, 6.024, -10.842], [3.521, 6.576, -10.839], [1.59, 3.752, -10.578], [4.118, 1.29, -10.572], [3.799, 3.795, -8.855], [1.276, 1.247, -8.853], [1.189, 6.244, -8.844], [3.704, 6.345, -8.846], [1.291, 3.756, -8.796], [3.82, 1.286, -8.791], [1.255, 7.542, -8.058], [3.766, 5.051, -8.055], [1.269, 2.506, -8.033], [3.789, 2.538, -8.031], [1.246, 5.017, -8.016], [3.774, 0.018, -8.019], [2.512, 5.038, -7.117], [2.517, 0.01, -7.122], [5.024, 5.033, -7.116], [0.001, 7.556, -7.119], [2.524, 2.509, -7.114], [0.007, 2.517, -7.113], [2.519, 6.301, -6.242], [0.003, 1.261, -6.226], [5.037, 6.297, -6.24], [2.518, 1.26, -6.224], [2.516, 3.772, -6.236], [5.03, 3.772, -6.233], [3.778, 6.29, -5.346], [1.261, 6.292, -5.347], [1.257, 3.785, -5.342], [1.26, 1.259, -5.332], [3.779, 1.251, -5.333], [3.772, 3.777, -5.341], [3.776, 7.545, -4.45], [1.26, -0.005, -4.45], [1.257, 2.524, -4.452], [1.259, 5.039, -4.45], [3.776, 5.034, -4.45], [3.777, 2.518, -4.452], [2.518, 0.0, -3.561], [2.518, 2.518, -3.561], [2.518, 5.036, -3.561], [0.0, 0.0, -3.561], [0.0, 2.518, -3.561], [0.0, 5.036, -3.561], [2.518, 1.259, -2.67], [2.518, 3.777, -2.67], [2.518, 6.294, -2.67], [0.0, 1.259, -2.67], [0.0, 3.777, -2.67], [5.036, 6.294, -2.67], [3.777, 6.294, -1.78], [3.777, 1.259, -1.78], [3.777, 3.777, -1.78], [1.259, 6.294, -1.78], [1.259, 1.259, -1.78], [1.259, 3.777, -1.78], [3.777, 7.553, -0.89], [3.777, 2.518, -0.89], [3.777, 5.036, -0.89], [1.259, 7.553, -0.89], [1.259, 2.518, -0.89], [1.259, 5.036, -0.89], [0.0, 5.036, 0.0], [0.0, 0.0, 0.0], [0.0, 2.518, 0.0], [2.518, 5.036, 0.0], [2.518, 0.0, 0.0], [2.518, 2.518, 0.0], [0.0, 6.294, 0.89], [0.0, 1.259, 0.89], [0.0, 3.777, 0.89], [2.518, 6.294, 0.89], [2.518, 1.259, 0.89], [2.518, 3.777, 0.89], [1.259, 3.777, 1.78], [1.259, 6.294, 1.78], [1.259, 1.259, 1.78], [3.777, 3.777, 1.78], [3.777, 6.294, 1.78], [3.777, 1.259, 1.78], [1.259, 5.036, 2.67], [1.259, 7.553, 2.67], [1.259, 2.518, 2.67], [3.777, 5.036, 2.67], [3.777, 7.553, 2.67], [3.777, 2.518, 2.67], [2.518, 2.518, 3.561], [2.518, 5.036, 3.561], [2.518, 0.0, 3.561], [5.036, 2.518, 3.561], [5.036, 5.036, 3.561], [5.036, 0.0, 3.561], [2.516, 1.259, 4.45], [2.515, 6.294, 4.448], [5.032, 6.293, 4.448], [2.521, 3.777, 4.447], [0.0, 3.775, 4.454], [-0.0, 1.262, 4.452], [3.772, 3.776, 5.344], [3.772, 1.265, 5.343], [3.771, 6.288, 5.337], [1.267, 3.776, 5.337], [1.258, 6.283, 5.344], [1.262, 1.269, 5.346], [3.767, 5.038, 6.227], [3.783, 2.517, 6.239], [3.765, -0.004, 6.22], [1.256, 0.002, 6.218], [1.273, 2.534, 6.241], [1.263, 5.019, 6.233], [0.018, 2.541, 7.122], [5.023, 7.513, 7.1], [5.03, 5.024, 7.119], [2.508, 7.52, 7.126], [2.531, 2.557, 7.154], [2.515, 5.046, 7.168], [4.99, 6.267, 7.899], [0.024, 3.773, 7.944], [0.042, 1.255, 7.952], [2.49, 1.252, 7.962], [2.515, 6.31, 7.973], [2.547, 3.804, 8.017], [3.898, 3.689, 9.323], [1.323, 1.067, 9.402], [3.801, 1.297, 9.526], [1.071, 6.326, 9.555], [4.672, 4.93, 11.295], [0.471, 2.169, 11.362], [4.735, 7.406, 11.404], [2.101, 5.161, 11.392], [2.943, 2.901, 11.475], [2.382, 0.124, 11.598], [0.677, 6.618, 13.472], [3.207, 5.897, 13.496], [1.545, 1.385, 13.489], [4.067, 3.635, 13.465], [3.932, 1.183, 13.593], [1.357, 3.826, 13.504], [4.655, 7.409, 15.546], [0.481, 2.146, 15.579], [2.128, 5.151, 15.551], [2.985, 2.881, 15.55], [4.819, 4.963, 15.573], [2.29, 0.038, 15.546], [0.702, 6.635, 17.601], [3.22, 5.927, 17.611], [1.563, 1.359, 17.613], [4.086, 3.645, 17.615], [3.899, 1.182, 17.576], [1.398, 3.827, 17.603]]}}, {"contact_face": "(001)", "contact_strains_percent": [-4.7, -5.2], "area_angstrom2": 38.0, "formula": "C126Ir28N12Si16", "electron_barrier_eV": 3.03, "hole_barrier_eV": 2.26, "interface_energy_J_per_m2": 3.55, "rough_electron_barriers_at_the_semiconductors_upper_and_lower_faces_from_the_field_in_its_middle_eV": [3.29, 2.78], "k_mesh": [6, 4, 1], "largest_force_eV_per_angstrom": 0.31, "relaxation_settled": true, "thickest_mixed_layer_angstrom": 0.0, "contact_atoms": 44, "contact_atoms_over_3.6_angstrom_from_the_semiconductors": 35, "structure_from_the_learned_potential": {"lattice_angstrom": [[5.035, 0.0, 0.0], [0.0, 7.553, 0.0], [0.078, -3.343, 36.649]], "species": ["Ir", "Ir", "Ir", "Ir", "Si", "Ir", "Si", "Ir", "Ir", "Ir", "Si", "Si", "N", "N", "N", "N", "N", "N", "C", "C", "C", "C", "C", "C", "C", "C", "C", "C", "C", "C", "C", "C", "C", "C", "C", "C", "C", "C", "C", "C", "C", "C", "C", "C", "C", "C", "C", "C", "C", "C", "C", "C", "C", "C", "C", "C", "C", "C", "C", "C", "C", "C", "C", "C", "C", "C", "C", "C", "C", "C", "C", "C", "C", "C", "C", "C", "C", "C", "C", "C", "C", "C", "C", "C", "C", "C", "C", "C", "C", "C", "C", "C", "C", "C", "C", "C", "C", "C", "C", "C", "C", "C", "C", "C", "C", "C", "C", "C", "C", "C", "C", "C", "C", "C", "C", "C", "C", "C", "C", "C", "C", "C", "C", "C", "C", "C", "C", "C", "C", "C", "C", "C", "C", "C", "C", "C", "C", "C", "C", "C", "C", "C", "C", "C", "N", "N", "N", "N", "N", "N", "Si", "Ir", "Si", "Ir", "Si", "Ir", "Ir", "Si", "Ir", "Ir", "Ir", "Ir", "Si", "Si", "Ir", "Ir", "Ir", "Ir", "Si", "Si", "Ir", "Ir", "Ir", "Ir", "Si", "Si", "Ir", "Ir", "Ir", "Ir", "Si", "Si"], "cartesian_positions_angstrom": [[3.285, 3.167, -13.483], [3.314, 6.969, -13.444], [0.792, 7.365, -12.467], [0.771, 2.69, -12.436], [1.933, 5.03, -12.332], [4.6, 5.034, -11.905], [2.555, 1.264, -11.774], [2.626, 6.472, -10.56], [2.623, 3.598, -10.555], [4.466, 1.252, -10.528], [0.017, 3.517, -10.203], [0.026, 6.548, -10.206], [1.276, 6.352, -8.92], [1.273, 3.715, -8.922], [3.808, 6.309, -8.851], [3.808, 3.766, -8.84], [1.286, 1.254, -8.837], [3.712, 1.264, -8.736], [1.28, 5.031, -8.076], [1.254, 0.053, -8.023], [3.785, 5.043, -8.023], [1.257, 2.459, -8.024], [3.758, 2.492, -7.962], [3.75, 0.025, -7.97], [2.516, 5.036, -7.15], [0.012, 5.038, -7.144], [2.499, 7.547, -7.104], [-0.001, 2.521, -7.101], [0.0, 7.547, -7.102], [2.502, 2.518, -7.1], [2.508, 3.782, -6.238], [0.01, 6.292, -6.229], [2.509, 6.285, -6.245], [0.004, 3.781, -6.233], [5.04, 1.257, -6.215], [2.513, 1.255, -6.214], [3.77, 3.781, -5.343], [3.775, 6.289, -5.35], [1.257, 3.784, -5.339], [3.777, 1.256, -5.334], [1.26, 1.26, -5.327], [1.263, 6.287, -5.34], [3.775, 2.515, -4.45], [1.257, 2.519, -4.447], [1.262, 5.04, -4.446], [3.78, 7.547, -4.449], [1.264, 7.55, -4.453], [3.771, 5.04, -4.452], [2.518, 0.0, -3.561], [2.518, 2.518, -3.561], [2.518, 5.036, -3.561], [0.0, 0.0, -3.561], [0.0, 2.518, -3.561], [0.0, 5.036, -3.561], [2.518, 1.259, -2.67], [2.518, 3.777, -2.67], [2.518, 6.294, -2.67], [0.0, 1.259, -2.67], [0.0, 3.777, -2.67], [5.036, 6.294, -2.67], [3.777, 6.294, -1.78], [3.777, 1.259, -1.78], [3.777, 3.777, -1.78], [1.259, 6.294, -1.78], [1.259, 1.259, -1.78], [1.259, 3.777, -1.78], [3.777, 7.553, -0.89], [3.777, 2.518, -0.89], [3.777, 5.036, -0.89], [1.259, 7.553, -0.89], [1.259, 2.518, -0.89], [1.259, 5.036, -0.89], [0.0, 5.036, 0.0], [0.0, 0.0, 0.0], [0.0, 2.518, 0.0], [2.518, 5.036, 0.0], [2.518, 0.0, 0.0], [2.518, 2.518, 0.0], [0.0, 6.294, 0.89], [0.0, 1.259, 0.89], [0.0, 3.777, 0.89], [2.518, 6.294, 0.89], [2.518, 1.259, 0.89], [2.518, 3.777, 0.89], [1.259, 3.777, 1.78], [1.259, 6.294, 1.78], [1.259, 1.259, 1.78], [3.777, 3.777, 1.78], [3.777, 6.294, 1.78], [3.777, 1.259, 1.78], [1.259, 5.036, 2.67], [1.259, 7.553, 2.67], [1.259, 2.518, 2.67], [3.777, 5.036, 2.67], [3.777, 7.553, 2.67], [3.777, 2.518, 2.67], [2.518, 2.518, 3.561], [2.518, 5.036, 3.561], [2.518, 0.0, 3.561], [5.036, 2.518, 3.561], [5.036, 5.036, 3.561], [5.036, 0.0, 3.561], [-0.002, 6.293, 4.443], [2.513, 3.774, 4.45], [5.032, 3.779, 4.445], [2.516, 6.296, 4.45], [5.035, 1.256, 4.45], [2.515, 1.261, 4.448], [1.255, 6.298, 5.334], [3.775, 3.771, 5.34], [3.778, 6.291, 5.336], [3.775, 1.256, 5.342], [1.253, 3.78, 5.335], [1.258, 1.252, 5.34], [1.251, 5.039, 6.222], [3.774, 7.547, 6.229], [3.773, 2.512, 6.229], [3.782, 5.034, 6.227], [1.258, 2.518, 6.218], [1.253, 7.55, 6.229], [2.514, 2.519, 7.112], [-0.0, 5.03, 7.124], [5.032, 7.546, 7.121], [2.514, 7.548, 7.119], [2.516, 5.037, 7.116], [-0.001, 2.514, 7.111], [2.511, 1.258, 7.999], [5.029, 1.256, 7.999], [2.519, 3.778, 8.001], [0.001, 3.77, 8.0], [5.026, 6.287, 8.017], [2.512, 6.292, 8.014], [1.25, 1.26, 8.883], [3.771, 1.258, 8.877], [3.785, 3.775, 8.878], [1.252, 3.778, 8.886], [1.252, 6.288, 8.903], [3.77, 6.289, 8.904], [1.253, 2.511, 9.783], [3.775, 2.512, 9.785], [1.256, 0.011, 9.791], [3.77, 0.015, 9.798], [3.773, 5.022, 9.804], [1.256, 5.029, 9.809], [2.508, 0.003, 10.588], [5.034, 2.487, 10.597], [-0.002, 0.048, 10.617], [2.514, 2.521, 10.601], [2.521, 5.022, 10.618], [5.031, 5.026, 10.639], [2.481, 3.752, 11.944], [0.001, 3.696, 12.265], [2.463, 7.403, 12.34], [4.988, 7.342, 12.561], [4.286, 1.75, 13.557], [1.655, 1.755, 13.626], [1.771, 5.487, 13.664], [4.468, 5.488, 14.017], [3.339, 3.562, 14.657], [3.304, 7.447, 14.775], [0.768, 7.392, 15.468], [0.808, 3.634, 15.521], [1.809, 5.512, 16.459], [1.906, 1.736, 16.273], [4.164, 5.5, 16.588], [4.224, 1.754, 16.612], [2.455, 7.431, 17.772], [2.473, 3.598, 17.84], [4.803, 7.408, 18.011], [4.822, 3.621, 18.043], [0.836, 5.528, 18.886], [0.838, 1.722, 18.925], [3.352, 5.55, 19.667], [3.361, 1.702, 19.704], [2.328, 7.403, 20.688], [2.279, 3.625, 20.49], [5.0, 7.36, 20.83], [4.956, 3.661, 20.797], [1.79, 5.46, 21.956], [1.656, 1.783, 21.996], [4.532, 5.496, 22.368], [4.319, 1.732, 22.07]]}, "structure_relaxed_in_r2scan": {"lattice_angstrom": [[5.035, 0.0, 0.0], [0.0, 7.553, 0.0], [0.048, -3.346, 36.626]], "species": ["Ir", "Ir", "Ir", "Ir", "Si", "Ir", "Si", "Ir", "Ir", "Ir", "Si", "Si", "N", "N", "N", "N", "N", "N", "C", "C", "C", "C", "C", "C", "C", "C", "C", "C", "C", "C", "C", "C", "C", "C", "C", "C", "C", "C", "C", "C", "C", "C", "C", "C", "C", "C", "C", "C", "C", "C", "C", "C", "C", "C", "C", "C", "C", "C", "C", "C", "C", "C", "C", "C", "C", "C", "C", "C", "C", "C", "C", "C", "C", "C", "C", "C", "C", "C", "C", "C", "C", "C", "C", "C", "C", "C", "C", "C", "C", "C", "C", "C", "C", "C", "C", "C", "C", "C", "C", "C", "C", "C", "C", "C", "C", "C", "C", "C", "C", "C", "C", "C", "C", "C", "C", "C", "C", "C", "C", "C", "C", "C", "C", "C", "C", "C", "C", "C", "C", "C", "C", "C", "C", "C", "C", "C", "C", "C", "C", "C", "C", "C", "C", "C", "N", "N", "N", "N", "N", "N", "Si", "Ir", "Si", "Ir", "Si", "Ir", "Ir", "Si", "Ir", "Ir", "Ir", "Ir", "Si", "Si", "Ir", "Ir", "Ir", "Ir", "Si", "Si", "Ir", "Ir", "Ir", "Ir", "Si", "Si", "Ir", "Ir", "Ir", "Ir", "Si", "Si"], "cartesian_positions_angstrom": [[3.277, 3.208, -13.483], [3.326, 6.986, -13.4], [0.824, 7.352, -12.487], [0.786, 2.716, -12.466], [1.918, 5.046, -12.336], [4.606, 5.037, -11.889], [2.592, 1.29, -11.811], [2.639, 6.52, -10.588], [2.64, 3.566, -10.588], [4.514, 1.258, -10.566], [0.017, 3.525, -10.212], [0.018, 6.547, -10.21], [1.283, 6.353, -8.927], [1.282, 3.721, -8.929], [3.81, 6.305, -8.85], [3.81, 3.761, -8.852], [1.259, 1.262, -8.836], [3.727, 1.259, -8.744], [1.281, 5.037, -8.085], [1.263, 0.062, -8.023], [3.784, 5.032, -8.031], [1.267, 2.462, -8.022], [3.764, 2.494, -7.976], [3.763, 0.022, -7.98], [2.52, 5.035, -7.158], [0.016, 5.035, -7.159], [2.512, 7.552, -7.103], [0.005, 2.526, -7.114], [0.001, 7.547, -7.114], [2.512, 2.524, -7.099], [2.516, 3.787, -6.232], [0.009, 6.289, -6.243], [2.511, 6.288, -6.238], [0.007, 3.783, -6.241], [5.037, 1.26, -6.228], [2.512, 1.26, -6.219], [3.782, 3.786, -5.343], [3.78, 6.287, -5.351], [1.258, 3.784, -5.344], [3.777, 1.258, -5.338], [1.256, 1.259, -5.334], [1.258, 6.286, -5.342], [3.777, 2.519, -4.454], [1.258, 2.52, -4.452], [1.258, 5.034, -4.449], [3.776, 7.551, -4.455], [1.259, 7.551, -4.45], [3.778, 5.04, -4.452], [2.518, 0.0, -3.561], [2.518, 2.518, -3.561], [2.518, 5.036, -3.561], [0.0, 0.0, -3.561], [0.0, 2.518, -3.561], [0.0, 5.036, -3.561], [2.518, 1.259, -2.67], [2.518, 3.777, -2.67], [2.518, 6.294, -2.67], [0.0, 1.259, -2.67], [0.0, 3.777, -2.67], [5.036, 6.294, -2.67], [3.777, 6.294, -1.78], [3.777, 1.259, -1.78], [3.777, 3.777, -1.78], [1.259, 6.294, -1.78], [1.259, 1.259, -1.78], [1.259, 3.777, -1.78], [3.777, 7.553, -0.89], [3.777, 2.518, -0.89], [3.777, 5.036, -0.89], [1.259, 7.553, -0.89], [1.259, 2.518, -0.89], [1.259, 5.036, -0.89], [0.0, 5.036, 0.0], [0.0, 0.0, 0.0], [0.0, 2.518, 0.0], [2.518, 5.036, 0.0], [2.518, 0.0, 0.0], [2.518, 2.518, 0.0], [0.0, 6.294, 0.89], [0.0, 1.259, 0.89], [0.0, 3.777, 0.89], [2.518, 6.294, 0.89], [2.518, 1.259, 0.89], [2.518, 3.777, 0.89], [1.259, 3.777, 1.78], [1.259, 6.294, 1.78], [1.259, 1.259, 1.78], [3.777, 3.777, 1.78], [3.777, 6.294, 1.78], [3.777, 1.259, 1.78], [1.259, 5.036, 2.67], [1.259, 7.553, 2.67], [1.259, 2.518, 2.67], [3.777, 5.036, 2.67], [3.777, 7.553, 2.67], [3.777, 2.518, 2.67], [2.518, 2.518, 3.561], [2.518, 5.036, 3.561], [2.518, 0.0, 3.561], [5.036, 2.518, 3.561], [5.036, 5.036, 3.561], [5.036, 0.0, 3.561], [-0.0, 6.295, 4.448], [2.517, 3.778, 4.449], [5.035, 3.776, 4.448], [2.519, 6.294, 4.448], [5.037, 1.258, 4.448], [2.519, 1.258, 4.449], [1.26, 6.299, 5.334], [3.777, 3.781, 5.337], [3.777, 6.299, 5.338], [3.779, 1.255, 5.338], [1.258, 3.776, 5.338], [1.26, 1.257, 5.338], [1.263, 5.04, 6.225], [3.78, 7.553, 6.237], [3.775, 2.518, 6.224], [3.773, 5.041, 6.23], [1.266, 2.516, 6.228], [1.26, 7.552, 6.233], [2.521, 2.524, 7.121], [0.003, 5.041, 7.113], [5.039, 7.549, 7.126], [2.519, 7.55, 7.124], [2.515, 5.036, 7.123], [0.002, 2.525, 7.107], [2.521, 1.261, 8.01], [5.041, 1.266, 8.002], [2.52, 3.781, 8.016], [0.001, 3.781, 8.004], [5.04, 6.291, 8.024], [2.516, 6.291, 8.025], [1.258, 1.265, 8.891], [3.785, 1.265, 8.887], [3.786, 3.777, 8.889], [1.255, 3.776, 8.89], [1.255, 6.29, 8.916], [3.782, 6.296, 8.906], [1.266, 2.516, 9.804], [3.785, 2.514, 9.8], [1.256, 0.013, 9.809], [3.769, 0.013, 9.808], [3.785, 5.033, 9.813], [1.255, 5.029, 9.825], [2.512, 0.006, 10.585], [5.045, 2.497, 10.608], [-0.008, 0.042, 10.621], [2.528, 2.527, 10.61], [2.528, 5.013, 10.612], [5.031, 5.038, 10.651], [2.516, 3.762, 11.951], [0.002, 3.698, 12.311], [2.498, 7.421, 12.347], [4.98, 7.364, 12.579], [4.256, 1.77, 13.548], [1.662, 1.773, 13.608], [1.774, 5.516, 13.655], [4.471, 5.504, 14.01], [3.349, 3.582, 14.68], [3.308, 7.476, 14.793], [0.773, 7.419, 15.438], [0.821, 3.644, 15.496], [1.878, 5.536, 16.342], [1.934, 1.753, 16.236], [4.213, 5.516, 16.596], [4.249, 1.774, 16.627], [2.447, 7.443, 17.718], [2.468, 3.627, 17.787], [4.801, 7.426, 18.015], [4.828, 3.639, 18.053], [0.831, 5.553, 18.89], [0.85, 1.735, 18.945], [3.334, 5.59, 19.633], [3.377, 1.701, 19.658], [2.334, 7.42, 20.717], [2.239, 3.644, 20.37], [4.999, 7.366, 20.851], [4.928, 3.696, 20.807], [1.818, 5.441, 21.928], [1.68, 1.831, 21.928], [4.548, 5.514, 22.402], [4.327, 1.762, 22.05]]}}], "notes_on_the_results": {"notes": ["the search could add or remove atoms at the chemical potentials given, as if from a reservoir, and the interface energy includes what that gained; had the two crystals been their only source, with pure elements left over, the same cells would give 3.90 J/m², or less if those elements reacted in turn"]}, "run_times": ["structure search with the learned potential PET-MAD, 2 runs (160 to 182 atoms): 907 to 949 s each on 16 vCPUs (AMD EPYC, Intel Xeon).", "r²SCAN relaxation in our DFT code, 2 runs (160 to 182 atoms): 281 to 379 s each on 16 vCPUs (Intel Xeon).", "r²SCAN single point in our DFT code, 2 runs (160 to 182 atoms): 648 to 702 s each on 16 vCPUs (Intel Xeon)."]}